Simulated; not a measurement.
{"step": "SiClI3* → SiI3* + Cl*", "face": "tetragonal WSi₂(112)", "about": "Part of a network of reactions for the thermal atomic layer deposition of WSi2 on itself. The slab was cut from the crystal at rev-vdW-DF2's lattice (a = 3.226, c = 7.858 Å), and is 8.4 Å thick, with its lowest 57% of atoms held and Si outermost. In rev-vdW-DF2 it had the lowest surface energy of 19 endings of 9 low-index faces that aren't polar, each in its smallest cell, at chemical potentials midway between those of the film's equilibria with its two neighbouring solids. In rev-vdW-DF2's tests of this slab with Cl, CO and an adatom, a finer k-mesh than the energies' moved an energy of adsorption by up to 0.005 eV (0.3%), a wider cell (where the site was the same) by 0.04 eV (2.4%), and more held layers by 0.09 eV (5.5%), where the percentages are of those energies' mean size. Its outer atoms shift off their symmetric places, in patterns that lie within 0.02 eV a cell of one another. The film is taken to be this form of the crystal, though it may grow in another, or be amorphous.", "method": "Plane-wave PAW DFT in our DFT code. rev-vdW-DF2 made the structures and vibrations, from starts that learned potentials proposed, and r²SCAN+rVV10, optB88-vdW and RPBE are single points on those structures. optB88-vdW is close kin to rev-vdW-DF2, so their agreement shows little, and RPBE has no dispersion, so it binds large fragments too weakly. A star marks what is adsorbed. Each fragment is alone in its cell on a clean face, where a film that grows is crowded and rough. Energies are electronic, with no zero-point energy unless they say so. The slab is W24Si60, with its lowest 48 atoms held, in a cell of 1.24 nm² by 27.5 Å, with a dipole correction. Its k-mesh is 2×2 shifted for structures and 3×3 for energies, which are extrapolated from a Gaussian smearing of 0.2 eV. Each energy had a search for lower electronic states. rev-vdW-DF2's also tested for a magnet, and the other methods have spin only where it found one. Wavenumbers are with the slab held still, so by the reduced mass the stretch of a bond to one of its atoms is too low, by up to about half where that atom is much the lighter. Reactants and products are each at their lowest found, and apart, from runs that aren't among those timed here. For a metal complex that any cycle doses, a whole silane, H2, O2, O3 and N2O, that is only among the forms in which it lands from the gas. Free molecules and solids were relaxed in rev-vdW-DF2 too, in cells and meshes of their own, and each method has one cutoff for them and the slab. Atoms count as bonded within 1.22 times the sum of their covalent radii plus 0.1 Å, and hollows of different stacking aren't told apart.", "search": "The learned potential PET-MAD began 36 scans and 80 guesses with the bonds half made, and refined the lowest, which it also tried at 24 other places. Another learned potential climbed from 32 copies of the lowest tops. DFT tried 4 of the lowest paths, and a lower one may exist. Moves between sites and conformers are taken to be faster than the step. One calculator jumped between all these structures, which is the likely cause of any warning on its trajectory's energy.", "known_errors": ["Against 15 barriers of small molecules on Ru, Rh, Ir and NiAl, derived from measurements (three are those of functionals that match molecular beams, one of them RPBE), the mean absolute error was 0.41 eV (46% of the mean size) in rev-vdW-DF2, 0.50 (55%) in r²SCAN+rVV10, 0.35 (39%) in optB88-vdW and 0.16 (18%) in RPBE. On average rev-vdW-DF2 put the 7 from the gas 0.56 eV (77%) too low, the 5 splittings on the surface 0.29 eV (31%) too low and the 3 recombinations 0.28 eV (22%) too high. In rev-vdW-DF2, 29 differences between them of over 0.2 eV (0.87 on average) were 58% off, and 86% had the right sign. So rev-vdW-DF2 missed our pass mark (0.2 eV and 25%, with differences under 50% off and 85% right in sign). RPBE met it. Trends between faces are barely tested. No measured case had a halogen, a precursor or a large ligand, or was on Mo or a silicide.", "A random 162 steps were searched again on PET-MAD alone, about three times as hard and from another seed. In rev-vdW-DF2 its top was over 0.1 eV lower (about 14% of a typical barrier) in 24, and that much higher in 11. Only 10 of the lower ones were converged saddles that lead to the products, and those were at most 0.5 eV lower.", "As a test of the program alone, VASP made r²SCAN+rVV10 single points on the same structures for 1099 steps of smaller fragments without spin. Its barriers differed from our DFT code's by a mean 0.004 eV (0.6% of their mean size), and by at most 0.03."], "outcome": "The top is a saddle that was converged on DFT's forces, with a negative curvature along its mode. DFT relaxations from its two sides gave the structures before and after it. Those could stop at 0.05 eV/Å, so either may be a shelf and no true minimum.", "top_above_the_reactants_eV": {"rev-vdW-DF2": 0.39, "r²SCAN+rVV10": 0.5, "optB88-vdW": 0.35, "RPBE": 0.38, "range": "0.15 eV, 37% of their mean size (0.15 eV without RPBE)"}, "top_above_the_free_molecule_eV": {"rev-vdW-DF2": -0.83, "r²SCAN+rVV10": -0.55, "optB88-vdW": -0.94, "RPBE": 0.48, "range": "1.42 eV, 203% of their mean size (0.39 eV without RPBE)", "signs": "differ, but only by RPBE's"}, "reaction_energy_eV": {"r²SCAN+rVV10": -1.51, "optB88-vdW": -1.23, "RPBE": -1.42, "signs": "agree"}, "rates": {"about": "By transition-state theory, at kT/h over the highest in free energy of the top and the two sides, with no tunnelling, diffusion or count of equivalent paths. Where two fragments meet, a constant is per site, and is to be multiplied by both coverages. The adsorbate's atoms vibrate harmonically on a rigid slab, with imaginary modes and those under 50 cm⁻¹ raised to that, which understates the entropy of what is loosely bound.", "°C": [200, 300, 400], "forward": {"rev-vdW-DF2_zero_point_change_to_the_top_eV": -0.01, "rev-vdW-DF2_prefactor_over_the_top_at_300_°C_per_s": "3.4e+12", "log10_rate_constant_per_s": {"rev-vdW-DF2": [8.5, 9.2, 9.7], "r²SCAN+rVV10": [7.2, 8.2, 8.8], "optB88-vdW": [8.9, 9.5, 10.0], "RPBE": [8.6, 9.3, 9.8], "range": [1.7, 1.3, 1.2], "range_without_RPBE": [1.7, 1.3, 1.2]}}, "backward": {"rev-vdW-DF2_zero_point_change_to_the_top_eV": -0.03, "rev-vdW-DF2_prefactor_over_the_top_at_300_°C_per_s": "5.2e+12", "log10_rate_constant_per_s": {"rev-vdW-DF2": [-3.7, -0.8, 1.2], "r²SCAN+rVV10": [-8.5, -4.8, -2.1], "optB88-vdW": [-3.8, -0.9, 1.1], "RPBE": [-6.1, -2.8, -0.5], "range": [4.8, 4.0, 3.3], "range_without_RPBE": [4.8, 4.0, 3.3]}}, "from_the_gas": {"about": "Of an ideal gas that is trapped at every collision, and then either leaves or takes this step, on 15 sites a nm².", "collisions_per_site_and_s_at_10_Pa": [3800.0, 3500.0, 3200.0], "log10_chance_per_collision": {"rev-vdW-DF2": [0.0, 0.0, 0.0], "r²SCAN+rVV10": [0.0, -0.2, -0.5], "optB88-vdW": [0.0, 0.0, 0.0], "RPBE": [-9.9, -8.9, -8.1], "range": [9.9, 8.9, 8.1], "range_without_RPBE": [0.0, 0.2, 0.5]}}}, "in_rev-vdW-DF2": {"apart": {"SiClI3*": "Cl to 1 Si; I to 1 Si", "Cl*": "Cl to 1 Si", "SiI3*": "Si to 1 Si"}, "along_the_path": {"before": {"eV_against_the_top_on_the_structures_mesh": -0.38, "parting_Cl1–Si2_Å": 2.64, "bonded": "Cl to 1 Si; I to 1 Si"}, "top": {"eV_against_the_top_on_the_structures_mesh": 0.0, "parting_Cl1–Si2_Å": 3.05, "bonded": "Cl to 1 Si; I to 1 Si"}, "after": {"eV_against_the_top_on_the_structures_mesh": -1.23, "parting_Cl1–Si2_Å": 4.07, "bonded": "Cl to 1 Si; Si to 1 Si; I to 1 Si (×2)"}}, "at_the_top": {"bonds_to_the_slab_Å": {"Cl1–Si(s)": [2.12], "I5–Si(s)": [3.08]}, "own_bonds_Å": {"Si2–I3": 2.53, "Si2–I4": 2.68, "Si2–I5": 2.75}, "bader_charge_e": -1.08, "bader_charges_e": {"Cl1": -0.72, "Si2": 0.77, "I3": -0.41, "I4": -0.37, "I5": -0.34}, "work_function_eV": {"clean": 4.63, "with_it": 5.48}, "largest_move_of_a_slab_atom_Å": 0.38, "wavenumbers_cm-1": "31i 8 23 32 44 48 59 62 73 80 112 194 224 299 313", "structure_Å": "Cl1 0.00 0.00 2.21; Si2 1.17 2.80 2.53; I3 0.29 2.74 4.90; I4 3.62 1.74 2.79; I5 2.14 5.37 2.48; Si(s) 0.18 0.20 0.10; Si(s) 3.11 3.75 0.03"}}, "notes": ["SiClI3* is taken as it lands from the gas, with no full bond from its Si to the slab. A form with one may be much lower, and may be the one in which it lands on another face.", "In RPBE the reactant lies above the free molecule at this structure, so that method's rates here mean little."], "run_times": ["a search for a fragment's poses with the learned potential PET-MAD (89 atoms): 408 s on 16 vCPUs (Intel Xeon).", "a search for a step's saddles with the learned potential PET-MAD (89 atoms): 2,926 s on 16 vCPUs (Intel Xeon).", "rev-vdW-DF2 search for a saddle and its ends in our DFT code, with the learned potential PET-MAD choosing the steps, 3 runs (89 atoms): 681 to 4,242 s each on 16 vCPUs (AMD EPYC).", "rev-vdW-DF2 relaxation of a slab in our DFT code (84 atoms): 26 s on 16 vCPUs (AMD EPYC).", "rev-vdW-DF2 single point on a slab in our DFT code, with a search for lower electronic states, 3 runs (84 to 89 atoms): 15 to 340 s each on 16 vCPUs (AMD EPYC, Intel Xeon).", "r²SCAN+rVV10 single point on a slab in our DFT code, with a search for lower electronic states, 2 runs (84 to 89 atoms): 90 to 145 s each on 16 vCPUs (AMD EPYC).", "optB88-vdW single point on a slab in our DFT code, with a search for lower electronic states, 2 runs (84 to 89 atoms): 30 to 54 s each on 16 vCPUs (AMD EPYC).", "RPBE single point on a slab in our DFT code, with a search for lower electronic states, 2 runs (84 to 89 atoms): 39 to 45 s each on 16 vCPUs (AMD EPYC, Intel Xeon).", "searches for saddles and their ends with a learned potential, and not DFT (89 atoms): 43 s on one shared H100.", "rev-vdW-DF2 relaxation of a held top in our DFT code, with the learned potential PET-MAD choosing the steps, 2 runs (89 atoms): 53 to 194 s each on 16 vCPUs (AMD EPYC, Intel Xeon).", "rev-vdW-DF2 force constants of an adsorbate by finite differences in our DFT code (89 atoms): 490 s on 16 vCPUs (Intel Xeon)."]}